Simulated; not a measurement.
{"formula": "La3SiTe2", "space_group": "Immm", "property": "electric field gradients and quadrupole couplings", "method": {"name": "r²SCAN+rVV10", "program": "dft", "known_error": "In our tests on 74 crystals, 83 quadrupole couplings of various elements lay typically 10% from the measured ones, and within 25% four times in five, though small ones can be far off."}, "notes": ["The gradients are for atoms at rest. Vzz is the tensor's principal value of largest size. A coupling is the size of eQVzz/h, for the isotope's tabulated quadrupole moment Q (Stone, IAEA, INDC(NDS)-0833, 2021). A site's number counts its element's sites in the structure's order.", "Spin–orbit coupling is left out, which can move the gradients at and beside Te. In our tests it moved some heavy elements' by next to nothing, and Bi's in Bi₂Se₃ by over half."], "caution": "Some of these results are doubtful; see the notes after them.", "structure": {"cell": {"a": 4.488, "b": 6.384, "c": 13.726}, "sites": [["La", "2a", 0, 0, 0], ["La", "4i", 0, 0, 0.3499], ["Si", "2d", 0.5, 0, 0.5], ["Te", "4j", 0.5, 0, 0.1718]], "relaxed_in": "r²SCAN+rVV10", "starting_structure": "a guess, made by putting other elements into a structure that a learned potential had relaxed, and scaling its cell"}, "values": {"sites": {"La1": {"Vzz_1e21_V_per_m2": -9.03, "asymmetry": 0.04, "Vzz_axis": "along b (towards a neighbouring Si)", "isotope": "139La", "quadrupole_coupling_size_MHz": 45.0, "highest_NQR_line_MHz": 9.64}, "La2": {"Vzz_1e21_V_per_m2": 3.17, "asymmetry": 0.22, "Vzz_axis": "along b (towards a neighbouring Te)", "isotope": "139La", "quadrupole_coupling_size_MHz": 15.8, "highest_NQR_line_MHz": 3.36}, "Si": {"Vzz_1e21_V_per_m2": 1.45, "asymmetry": 0.56}, "Te": {"Vzz_1e21_V_per_m2": -3.86, "asymmetry": 0.15}}}, "ground_state": {"method": "r²SCAN+rVV10", "program": "dft", "energy_above_hull_meV_per_atom": 15, "magnetic_order": "none"}, "notes_on_the_results": {"notes": ["At Si and Te, a coarser mesh of k-points may change the gradient by up to a quarter, or by 0.04 × 10²¹ V/m² where it is small.", "The remaining notes are on the crystal's structure and ground state.", "The crystal lies 15 meV per atom above another structure of this formula, one from Alexandria in space group Fddd."]}, "run_times": {"this_property": ["r²SCAN+rVV10 single point with electric field gradients, 2 runs (6 atoms): 8 s (960 k-points) and 14 s (1,944 k-points) on 16 vCPUs (AMD EPYC)."]}}